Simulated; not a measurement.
{"formula": "TcBr3Cl", "space_group": "Cc", "property": "effective masses", "method": {"name": "r²SCAN+rVV10 without spin–orbit coupling or phonons, as the bare bands' conductivity masses, averaged over each edge's carriers at 300 K", "program": "The DFT code and BoltzTraP2 26.3.1"}, "notes": ["A carrier's mass is the harmonic mean over directions.", "The distance to the next band is the least at one k-point, among the states within 0.1 eV of the edge.", "The masses are averaged over magnetic domains.", "The moments are held in their order, which a real crystal may have lost at 300 K. Another order, even of nearly the same energy, can halve or double a heavy mass.", "The remaining notes are on the crystal's structure and ground state.", "Without a U, the gap in r²SCAN+rVV10 of a compound with moments on an open d shell can be several times too narrow.", "r²SCAN+rVV10 can choose the wrong magnetic order, or give one to a crystal that really has none."], "caution": "Some of these results are doubtful; see the notes after them.", "values": {"electron_mass_mₑ": 9.1, "electron_masses_by_direction_mₑ": {"at 5° from c": 6.2, "along b": 9.5, "at 5° from the normal to the bc plane": 16}, "electron_density_of_states_mass_mₑ": 9.6, "effective_density_of_conduction_states_at_300_K_per_cm3": 7.4e+20, "distance_to_the_next_conduction_band_of_its_spin_eV": 0.01, "hole_mass_mₑ": 6.2, "hole_masses_by_direction_mₑ": {"at 12° from the normal to the bc plane": 5.4, "along b": 5.4, "at 12° from c": 8.7}, "hole_density_of_states_mass_mₑ": 7.2, "effective_density_of_valence_states_at_300_K_per_cm3": 4.8e+20, "distance_to_the_next_valence_band_of_its_spin_eV": 0.02}, "structure": {"cell": {"a": 7.279, "b": 14.551, "c": 6.308, "beta": 123.35}, "sites": [["Tc", "4a", 0, 0.0723, 0], ["Br", "4a", 0.2329, 0.061, 0.4792], ["Br", "4a", 0.2456, 0.1828, 1.0013], ["Br", "4a", 0.2637, 0.4404, 0.0209], ["Cl", "4a", 0.2705, 0.3222, 0.4973]], "relaxed_in": "r²SCAN+rVV10", "starting_structure": "a calculated one from the Alexandria database"}, "ground_state": {"method": "r²SCAN+rVV10", "program": "dft", "energy_above_hull_meV_per_atom": 5, "magnetic_order": "antiferromagnetic"}, "notes_on_the_results": {"notes": ["The magnetic cell is twice as large as the crystal's primitive cell. That folds the bands, so the next band can be the same one, brought from another wavevector."], "on_the_method": {"known_error": "We have no test on magnets or on bands as narrow as its electrons' and holes', whose masses depend strongly on the functional, and whose real carriers often hop as small polarons."}}, "run_times": {"this_property": ["r²SCAN+rVV10 single point with band energies, 5 runs (20 atoms, 80 k-points, spin-polarised): from 42 s (bands at 2 k-points) to 4.1 min (bands at 320 k-points) on 16 vCPUs, summing to 10 min.", "BoltzTraP2, band interpolation and Boltzmann transport (20 atoms, 24 bands, 312 irreducible k-points): 7 s on 4 vCPUs (AMD EPYC).", "Together these used 2.7 vCPU-hours."]}}